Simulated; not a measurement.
{"formula": "YSeF", "space_group": "P6_3/mmc", "property": "Bader charges", "method": {"name": "r²SCAN, with Bader's analysis of the density", "program": "our DFT code", "known_error": "In our tests on over 100 crystals, our DFT code's and VASP's mean charges of an element differed by 0.01 e in the median, and by about 0.3 e at most, in perchlorates, where our DFT code's match a calculation with all the electrons."}, "notes": ["Sites are numbered by element in the order of the structure's list, and are given only where an element's atoms differ by 0.05 e or more.", "A Bader charge is not an oxidation state: in a salt it's usually smaller, and in an alloy it also counts how the atoms share the space.", "Our own script averages the atoms' charges, and gives any maximum of the density on a bond between two like atoms of a non-metal or metalloid to those atoms.", "The remaining notes are on the crystal's structure and ground state.", "The gap in r²SCAN is typically 20 to 30% too narrow, by our tests."], "caution": "The crystal's structure or ground state is in some doubt; see the notes after the results.", "values": {"mean_charges_e": {"Y": 2.15, "Se": -1.32, "F": -0.82}, "charges_of_unlike_sites_e": {"Y1": 1.98, "Y2": 2.32}, "mean_basin_volumes_Å3": {"Y": 14.1, "Se": 36.4, "F": 13.7}}, "structure": {"cell": {"a": 4.082, "c": 17.804}, "sites": [["Y", "2a", 0, 0, 0], ["Y", "2c", "1/3", "2/3", 0.25], ["Se", "4f", "1/3", "2/3", 0.089], ["F", "2b", 0, 0, 0.25], ["F", "2d", "1/3", "2/3", 0.75]], "relaxed_in": "r²SCAN", "starting_structure": "a calculated one from the Alexandria database"}, "ground_state": {"method": "r²SCAN", "program": "our DFT code", "energy_above_hull_meV_per_atom": 39, "magnetic_order": "none"}, "notes_on_the_results": {"notes": ["The remaining notes are on the crystal's structure and ground state.", "Another structure of this formula, one from the Materials Project in space group P2_1/m, lies 27 meV per atom below the crystal."]}, "run_times": {"this_property": ["Our DFT code, r²SCAN single point with Bader charges (12 atoms, 243 k-points): 19 s on 4 vCPUs (Intel Xeon)."]}}